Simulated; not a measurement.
{"formula": "Rb2NaAlO3", "space_group": "C2/m", "property": "refractive index and optical absorption", "method": {"name": "r²SCAN by independent particles, moved to HSE06's gap, without excitons, local fields, phonons or spin–orbit coupling", "program": "dft", "known_error": "In our tests on 54 crystals with direct gaps over 1.2 eV, it missed the refractive index measured below the gap by 3% on average, while Abbe numbers were about a quarter too high, and absorption near the edge was often only half the measured."}, "notes": ["The remaining notes are on the crystal's structure and ground state.", "The gap in r²SCAN is typically 20 to 30% too narrow, by our tests."], "structure": {"cell": {"a": 6.541, "b": 11.705, "c": 6.456, "beta": 102.48}, "sites": [["Rb", "4g", 0, 0.1937, 0], ["Rb", "4h", 0, 0.2761, 0.5], ["Na", "4i", 0.3817, 0, 0.1343], ["Al", "4i", 0.1661, 0, 0.652], ["O", "4i", 0.1187, 0, 0.3612], ["O", "8j", 0.2027, 0.3806, 0.2227]], "relaxed_in": "r²SCAN", "starting_structure": "a calculated one, made by putting other elements into a structure from the Materials Project or the Crystallography Open Database and relaxing it with the learned potential PET-OMat"}, "values": {"refractive_index_at_long_wavelengths": 1.63, "electronic_permittivity": 2.67, "refractive_index_at_589_nm": 1.66, "refractive_index_at_589_nm_by_polarisation": {"at 50° from c": 1.65, "along b": 1.65, "at 38° from a": 1.67}, "birefringence_at_long_wavelengths": 0.019, "birefringence_at_589_nm": 0.021, "abbe_number": 42, "onset_of_direct_absorption_at_1_per_μm_eV": 5.01, "onset_above_band_gap_eV": 0.75, "onset_of_direct_absorption_at_10_per_μm_eV": 5.77, "direct_absorption_at_589_nm_per_μm": 0, "efficiency_of_an_ideal_solar_cell_0.5_μm_thick_by_direct_absorption_percent": 0.0}, "ground_state": {"method": "r²SCAN", "program": "dft", "energy_above_hull_meV_per_atom": 31, "magnetic_order": "none"}, "notes_on_the_results": {"notes": ["Every transition is moved up by 0.91 eV, which makes the least direct gap 4.30 eV, as in HSE06. The band gap in HSE06 is 4.26 eV, and without phonons nothing is absorbed between the two.", "The transition across r²SCAN's least direct gap, at Γ, is forbidden or nearly so: its Kane energy 2|p|²/m is under 0.01 eV. The first transition at that point whose mean Kane energy is 1 eV or more lies 0.72 eV higher.", "Direct absorption that is under 1 per μm, but can still matter in a thick piece, begins at the least direct gap of 4.30 eV.", "Some polarisation reaches 1 per μm at 4.84 eV, and at 5.36 eV all of them do, a spread of 0.52 eV. The first polarisation lies along b and the last at 36° from c, 90° apart.", "Up to 11 eV, the mean ε₂, smoothed by 0.1 eV, has a peak of 2.4 at 8.5 eV.", "The onsets share the error of HSE06's gap. In our tests on crystals other than halides to which it gave 4 to 6 eV, HSE06 missed 14 measured band gaps by 0.4 eV on average, nearly always too narrow, and 28 edges of absorption by as much, either way."]}, "run_times": {"this_property": ["HSE06 single point with band energies (14 atoms, 3×3×3 k-mesh, bands at 7 k-points): 12 s on 16 vCPUs (Intel Xeon).", "r²SCAN single point with independent-particle optics (14 atoms, 80 k-points, 97 bands, k·p interpolation between the k-points): 77 s on 4 vCPUs (Intel Xeon).", "r²SCAN single point with independent-particle optics (14 atoms, 80 k-points, 1 k-point for the optics, 25 empty bands): 27 s on 4 vCPUs (Intel Xeon).", "Together these used 10 vCPU-minutes."]}}